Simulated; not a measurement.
{"formula": "BaAl4Se7", "space_group": "Pc", "property": "infrared spectrum", "method": {"name": "r²SCAN+rVV10, from the harmonic vibrations at Γ and the Born charges, with the response to a field in r²SCAN", "program": "dft", "known_error": "In our tests of r²SCAN on 200 measured infrared and Raman lines of 41 crystals, half of the frequencies were within 1.6% and nine in ten within 7%, soft ones worst, but no intensity was compared with a measurement."}, "notes": ["By symmetry, the optical modes are 34A′ + 35A″, seen in both Raman and infrared spectra.", "Only a few kinds of bond are examined in naming a mode's motion, so it may also stretch others.", "The lines are at their harmonic, transverse frequencies. Stability away from Γ wasn't calculated. Intensities are areas, averaged over directions and for a mole of the formula as it's written. A relative one has the largest as 100. Brackets give the direction of the field that is absorbed. Only the main shares of the kinetic energy are given.", "The remaining notes are on the crystal's structure and ground state.", "The gap in r²SCAN+rVV10 is typically 20 to 30% too narrow, by our tests."], "caution": "Some of these results are doubtful; see the notes after them.", "values": {"infrared_active_lines": 69, "strongest_line_cm-1": 305, "its_intensity_km_per_mol": 530, "total_intensity_km_per_mol": 3562, "highest_polar_longitudinal_frequency_cm-1": 440, "lines": [{"frequency_cm-1": 17, "symmetry": "A″ (∥ b)", "relative_intensity": 0, "raman_active": true, "kinetic_energy": "Se 60%, Ba 35%"}, {"frequency_cm-1": 25, "symmetry": "A′ (⊥ b)", "relative_intensity": 0, "raman_active": true, "kinetic_energy": "Se 54%, Ba 37%"}, {"frequency_cm-1": 39, "symmetry": "A′ (⊥ b)", "relative_intensity": 5, "raman_active": true, "kinetic_energy": "Se 64%, Ba 32%"}, {"frequency_cm-1": 42, "symmetry": "A″ (∥ b)", "relative_intensity": 0, "raman_active": true, "kinetic_energy": "Ba 65%, Se 31%"}, {"frequency_cm-1": 46, "symmetry": "A′ (⊥ b)", "relative_intensity": 8, "raman_active": true, "kinetic_energy": "Ba 61%, Se 35%"}, {"frequency_cm-1": 47, "symmetry": "A″ (∥ b)", "relative_intensity": 11, "raman_active": true, "kinetic_energy": "Ba 76%, Se 20%"}, {"frequency_cm-1": 49, "symmetry": "A′ (⊥ b)", "relative_intensity": 3, "raman_active": true, "kinetic_energy": "Ba 55%, Se 39%"}, {"frequency_cm-1": 57, "symmetry": "A′ (⊥ b)", "relative_intensity": 7, "raman_active": true, "kinetic_energy": "Ba 47%, Se 46%"}, {"frequency_cm-1": 59, "symmetry": "A″ (∥ b)", "relative_intensity": 0, "raman_active": true, "kinetic_energy": "Ba 46%, Se 45%"}, {"frequency_cm-1": 61, "symmetry": "A′ (⊥ b)", "relative_intensity": 1, "raman_active": true, "kinetic_energy": "Se 83%"}, {"frequency_cm-1": 65, "symmetry": "A″ (∥ b)", "relative_intensity": 0, "raman_active": true, "kinetic_energy": "Se 79%, Ba 16%"}, {"frequency_cm-1": 69, "symmetry": "A″ (∥ b)", "relative_intensity": 0, "raman_active": true, "kinetic_energy": "Se 92%"}, {"frequency_cm-1": 70, "symmetry": "A′ (⊥ b)", "relative_intensity": 0, "raman_active": true, "kinetic_energy": "Se 75%, Ba 17%"}, {"frequency_cm-1": 79, "symmetry": "A″ (∥ b)", "relative_intensity": 3, "raman_active": true, "kinetic_energy": "Se 81%"}, {"frequency_cm-1": 80, "symmetry": "A″ (∥ b)", "relative_intensity": 0, "raman_active": true, "kinetic_energy": "Se 70%, Ba 21%"}, {"frequency_cm-1": 83, "symmetry": "A′ (⊥ b)", "relative_intensity": 1, "raman_active": true, "kinetic_energy": "Se 83%, Al 16%"}, {"frequency_cm-1": 90, "symmetry": "A′ (⊥ b)", "relative_intensity": 0, "raman_active": true, "kinetic_energy": "Se 85%"}, {"frequency_cm-1": 94, "symmetry": "A″ (∥ b)", "relative_intensity": 0, "raman_active": true, "kinetic_energy": "Se 80%"}, {"frequency_cm-1": 97, "symmetry": "A′ (⊥ b)", "relative_intensity": 9, "raman_active": true, "kinetic_energy": "Se 86%"}, {"frequency_cm-1": 98, "symmetry": "A″ (∥ b)", "relative_intensity": 0, "raman_active": true, "kinetic_energy": "Se 86%"}, {"frequency_cm-1": 101, "symmetry": "A″ (∥ b)", "relative_intensity": 0, "raman_active": true, "kinetic_energy": "Se 86%"}, {"frequency_cm-1": 102, "symmetry": "A′ (⊥ b)", "relative_intensity": 2, "raman_active": true, "kinetic_energy": "Se 86%"}, {"frequency_cm-1": 104, "symmetry": "A′ (⊥ b)", "relative_intensity": 0, "raman_active": true, "kinetic_energy": "Se 87%"}, {"frequency_cm-1": 104, "symmetry": "A″ (∥ b)", "relative_intensity": 0, "raman_active": true, "kinetic_energy": "Se 88%"}, {"frequency_cm-1": 108, "symmetry": "A′ (⊥ b)", "relative_intensity": 4, "raman_active": true, "kinetic_energy": "Se 89%"}, {"frequency_cm-1": 110, "symmetry": "A″ (∥ b)", "relative_intensity": 0, "raman_active": true, "kinetic_energy": "Se 88%"}, {"frequency_cm-1": 118, "symmetry": "A′ (⊥ b)", "relative_intensity": 2, "raman_active": true, "kinetic_energy": "Se 90%"}, {"frequency_cm-1": 119, "symmetry": "A″ (∥ b)", "relative_intensity": 5, "raman_active": true, "kinetic_energy": "Se 91%"}, {"frequency_cm-1": 123, "symmetry": "A′ (⊥ b)", "relative_intensity": 0, "raman_active": true, "kinetic_energy": "Se 85%"}, {"frequency_cm-1": 126, "symmetry": "A″ (∥ b)", "relative_intensity": 0, "raman_active": true, "kinetic_energy": "Se 86%"}, {"frequency_cm-1": 129, "symmetry": "A″ (∥ b)", "relative_intensity": 0, "raman_active": true, "kinetic_energy": "Se 87%"}, {"frequency_cm-1": 132, "symmetry": "A′ (⊥ b)", "relative_intensity": 0, "raman_active": true, "kinetic_energy": "Se 86%"}, {"frequency_cm-1": 134, "symmetry": "A′ (⊥ b)", "relative_intensity": 0, "raman_active": true, "kinetic_energy": "Se 91%"}, {"frequency_cm-1": 134, "symmetry": "A″ (∥ b)", "relative_intensity": 0, "raman_active": true, "kinetic_energy": "Se 78%, Al 22%"}, {"frequency_cm-1": 143, "symmetry": "A″ (∥ b)", "relative_intensity": 1, "raman_active": true, "kinetic_energy": "Se 84%, Al 16%"}, {"frequency_cm-1": 147, "symmetry": "A″ (∥ b)", "relative_intensity": 0, "raman_active": true, "kinetic_energy": "Se 85%"}, {"frequency_cm-1": 155, "symmetry": "A′ (⊥ b)", "relative_intensity": 0, "raman_active": true, "kinetic_energy": "Se 87%"}, {"frequency_cm-1": 183, "symmetry": "A″ (∥ b)", "relative_intensity": 0, "raman_active": true, "kinetic_energy": "Se 97%"}, {"frequency_cm-1": 191, "symmetry": "A′ (⊥ b)", "relative_intensity": 0, "raman_active": true, "kinetic_energy": "Se 97%"}, {"frequency_cm-1": 197, "symmetry": "A″ (∥ b)", "relative_intensity": 0, "raman_active": true, "kinetic_energy": "Se 99%"}, {"frequency_cm-1": 201, "symmetry": "A″ (∥ b)", "relative_intensity": 0, "raman_active": true, "kinetic_energy": "Se 97%"}, {"frequency_cm-1": 205, "symmetry": "A″ (∥ b)", "relative_intensity": 0, "raman_active": true, "kinetic_energy": "Se 98%"}, {"frequency_cm-1": 205, "symmetry": "A′ (⊥ b)", "relative_intensity": 0, "raman_active": true, "kinetic_energy": "Se 99%"}, {"frequency_cm-1": 207, "symmetry": "A′ (⊥ b)", "relative_intensity": 0, "raman_active": true, "kinetic_energy": "Se 98%"}, {"frequency_cm-1": 216, "symmetry": "A′ (⊥ b)", "relative_intensity": 0, "raman_active": true, "kinetic_energy": "Se 99%"}, {"frequency_cm-1": 285, "symmetry": "A′ (⊥ b)", "relative_intensity": 90, "raman_active": true, "kinetic_energy": "Al 75%, Se 25%", "motion": "stretches Al–Se"}, {"frequency_cm-1": 300, "symmetry": "A″ (∥ b)", "relative_intensity": 60, "raman_active": true, "kinetic_energy": "Al 77%, Se 23%", "motion": "stretches Al–Se"}, {"frequency_cm-1": 301, "symmetry": "A′ (⊥ b)", "relative_intensity": 4, "raman_active": true, "kinetic_energy": "Al 78%, Se 22%", "motion": "stretches Al–Se"}, {"frequency_cm-1": 304, "symmetry": "A″ (∥ b)", "relative_intensity": 1, "raman_active": true, "kinetic_energy": "Al 74%, Se 26%", "motion": "stretches Al–Se"}, {"frequency_cm-1": 305, "symmetry": "A′ (⊥ b)", "relative_intensity": 100, "raman_active": true, "kinetic_energy": "Al 75%, Se 25%", "motion": "stretches Al–Se"}, {"frequency_cm-1": 316, "symmetry": "A″ (∥ b)", "relative_intensity": 21, "raman_active": true, "kinetic_energy": "Al 79%, Se 21%", "motion": "stretches Al–Se"}, {"frequency_cm-1": 343, "symmetry": "A′ (⊥ b)", "relative_intensity": 2, "raman_active": true, "kinetic_energy": "Al 76%, Se 24%", "motion": "stretches Al–Se"}, {"frequency_cm-1": 344, "symmetry": "A″ (∥ b)", "relative_intensity": 0, "raman_active": true, "kinetic_energy": "Al 83%, Se 17%", "motion": "stretches Al–Se"}, {"frequency_cm-1": 345, "symmetry": "A″ (∥ b)", "relative_intensity": 6, "raman_active": true, "kinetic_energy": "Al 81%, Se 19%", "motion": "stretches Al–Se"}, {"frequency_cm-1": 354, "symmetry": "A′ (⊥ b)", "relative_intensity": 2, "raman_active": true, "kinetic_energy": "Al 79%, Se 21%", "motion": "stretches Al–Se"}, {"frequency_cm-1": 356, "symmetry": "A″ (∥ b)", "relative_intensity": 64, "raman_active": true, "kinetic_energy": "Al 78%, Se 22%", "motion": "stretches Al–Se"}, {"frequency_cm-1": 361, "symmetry": "A′ (⊥ b)", "relative_intensity": 0, "raman_active": true, "kinetic_energy": "Al 90%", "motion": "stretches Al–Se"}, {"frequency_cm-1": 372, "symmetry": "A′ (⊥ b)", "relative_intensity": 2, "raman_active": true, "kinetic_energy": "Al 81%, Se 19%", "motion": "stretches Al–Se"}, {"frequency_cm-1": 372, "symmetry": "A″ (∥ b)", "relative_intensity": 14, "raman_active": true, "kinetic_energy": "Al 80%, Se 20%", "motion": "stretches Al–Se"}, {"frequency_cm-1": 390, "symmetry": "A″ (∥ b)", "relative_intensity": 5, "raman_active": true, "kinetic_energy": "Al 83%, Se 17%", "motion": "stretches Al–Se"}, {"frequency_cm-1": 392, "symmetry": "A′ (⊥ b)", "relative_intensity": 37, "raman_active": true, "kinetic_energy": "Al 86%", "motion": "stretches Al–Se"}, {"frequency_cm-1": 394, "symmetry": "A′ (⊥ b)", "relative_intensity": 42, "raman_active": true, "kinetic_energy": "Al 86%", "motion": "stretches Al–Se"}, {"frequency_cm-1": 399, "symmetry": "A″ (∥ b)", "relative_intensity": 17, "raman_active": true, "kinetic_energy": "Al 86%", "motion": "stretches Al–Se"}, {"frequency_cm-1": 404, "symmetry": "A″ (∥ b)", "relative_intensity": 8, "raman_active": true, "kinetic_energy": "Al 86%", "motion": "stretches Al–Se"}, {"frequency_cm-1": 406, "symmetry": "A′ (⊥ b)", "relative_intensity": 14, "raman_active": true, "kinetic_energy": "Al 85%, Se 15%", "motion": "stretches Al–Se"}, {"frequency_cm-1": 408, "symmetry": "A″ (∥ b)", "relative_intensity": 2, "raman_active": true, "kinetic_energy": "Al 86%", "motion": "stretches Al–Se"}, {"frequency_cm-1": 420, "symmetry": "A′ (⊥ b)", "relative_intensity": 64, "raman_active": true, "kinetic_energy": "Al 86%", "motion": "stretches Al–Se"}, {"frequency_cm-1": 423, "symmetry": "A′ (⊥ b)", "relative_intensity": 42, "raman_active": true, "kinetic_energy": "Al 87%", "motion": "stretches Al–Se"}, {"frequency_cm-1": 437, "symmetry": "A″ (∥ b)", "relative_intensity": 5, "raman_active": true, "kinetic_energy": "Al 84%, Se 16%", "motion": "stretches Al–Se"}]}, "structure": {"cell": {"a": 7.652, "b": 6.523, "c": 14.704, "beta": 121.17}, "sites": [["Ba", "2a", 0, 0.1444, 0], ["Al", "2a", 0.0739, 0.3452, 0.3184], ["Al", "2a", 0.3296, 0.1345, 0.8209], ["Al", "2a", 0.559, 0.338, 0.3051], ["Al", "2a", 0.5652, 0.4882, 0.0445], ["Se", "2a", 0.0025, -0.0003, 0.2673], ["Se", "2a", 0.2393, 0.394, 0.5025], ["Se", "2a", 0.2402, 0.4791, 0.739], ["Se", "2a", 0.4703, 0.0125, 0.2253], ["Se", "2a", 0.5596, 0.1358, 0.0061], ["Se", "2a", 0.7481, 0.4745, 0.7401], ["Se", "2a", 0.7788, 0.3522, 0.4913]], "relaxed_in": "r²SCAN+rVV10", "starting_structure": "a measured one from the Crystallography Open Database"}, "ground_state": {"method": "r²SCAN+rVV10", "program": "dft", "energy_above_hull_meV_per_atom": 14, "magnetic_order": "none"}, "notes_on_the_results": {"notes": ["The second strongest line, at 285 cm⁻¹, is 90% as strong as the strongest, so a small error could make them change places.", "The Born charges, as means over directions and each element's atoms, are 2.96 for Ba, 2.37 for Al and −1.78 for Se. A line's dipole needn't follow from the mean Born charges, since their principal values run from 1.98 to 2.91 for Al and from −2.54 to −1.06 for Se.", "The lowest vibration at Γ, at 17 cm⁻¹, is too near zero to tell whether the crystal would distort."]}, "run_times": {"this_property": ["r²SCAN+rVV10 finite-difference Γ-point phonons with their ground state (24 atoms, 24 k-points): 13 min on 16 vCPUs (AMD EPYC).", "r²SCAN DFPT permittivity and Born charges with their ground state (24 atoms, 24 k-points, further k-points of its own for the field's response): 69 s on 16 vCPUs (AMD EPYC).", "Together these used 3.7 vCPU-hours."]}}